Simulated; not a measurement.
{"formula": "Y3IrPdAgIn3", "space_group": "P-6", "property": "orbital make-up of the electronic states", "method": {"name": "r²SCAN, with Löwdin's projections of the states", "program": "our DFT code", "known_error": "In our tests on 61 crystals, our DFT code and VASP agreed within 0.05 eV on a centre and 1 point on a share nine times in ten, but another choice of orbitals often changes a share by 10 to 60% of itself, and typically moves a centre by 0.1 eV, or by 0.3 for an early metal's d and 0.7 for a metal's p."}, "notes": ["Our DFT code projects the states on free atoms' orbitals, made orthogonal by Löwdin's method, and our own script averages over energy, so counts and shares are approximate.", "A shell's centre is the mean energy of the middle 80% of its filled states, over all its element's atoms, and its marks are the means around their 10% and 90% points. Its count includes its share of the bonds, so a formally empty shell has one too.", "Energies are from the Fermi level, and states are counted down to −12 eV, or −17 for Y 4d, In 5s and In 5p. A shell may have gaps between its marks, so its centre is a mean and needn't be a level. Weight in a distant band can pull a mark far out, and the centre too.", "Densities of states are of both spins, and are converged to about 5%, except beside narrow peaks and in dips. Those at the Fermi level are averaged over about 0.1 eV, so beside a steep edge they take in its tail.", "The rest of the states lies in shells that aren't named, such as most elements' outer s, or in no orbital, as between the atoms. Most metals' empty p shells aren't projected on, so their neighbours' counts and shares take in part of that weight.", "The d shell of Y is wide enough to take in part of the neighbours' states, so its weight in the filled states and at the Fermi level can be too high.", "These states are calculated without spin–orbit coupling, which would split In 5p and Ir 5d."], "structure": {"cell": {"a": 7.767, "c": 3.798}, "sites": [["Y", "3j", 0.0671, 0.3156, 0], ["Ir", "1b", 0, 0, 0.5], ["Pd", "1d", "1/3", "2/3", 0.5], ["Ag", "1e", "2/3", "1/3", 0], ["In", "3k", 0.4006, 0.3391, 0.5]], "relaxed_in": "r²SCAN", "starting_structure": "a calculated one from the Open Quantum Materials Database"}, "values": {"filled_shells": {"Y 4d": {"electrons_per_atom": 2.0, "centre_eV": -2.29, "lower_mark_eV": -5.5, "upper_mark_eV": -0.3}, "Ir 5d": {"electrons_per_atom": 8.1, "centre_eV": -2.42, "lower_mark_eV": -3.4, "upper_mark_eV": -1.2}, "Pd 4d": {"electrons_per_atom": 9.3, "centre_eV": -3.03, "lower_mark_eV": -3.7, "upper_mark_eV": -2.0}, "Ag 4d": {"electrons_per_atom": 9.7, "centre_eV": -5.55, "lower_mark_eV": -6.4, "upper_mark_eV": -4.7}, "In 5s": {"electrons_per_atom": 1.2, "centre_eV": -5.87, "lower_mark_eV": -7.7, "upper_mark_eV": -1.9}, "In 5p": {"electrons_per_atom": 2.3, "centre_eV": -2.44, "lower_mark_eV": -5.7, "upper_mark_eV": -0.4}}, "states_at_the_fermi_level_per_eV_per_atom": 0.54, "mean_states_per_eV_per_atom_in_ranges_from_the_fermi_level": {"−1.5 to 0 eV": 0.56, "−0.3 to 0 eV": 0.56, "0 to 0.3 eV": 0.5, "0 to 1.5 eV": 0.39}, "shares_at_the_fermi_level_percent": {"Y 4d": 43, "In 5p": 36, "Ir 5d": 7, "Pd 4d": 3, "In 5s": 2, "Ag 4d": 1, "the rest": 8}, "states_at_the_fermi_level_per_eV_per_atom_of_its_element": {"Y 4d": 0.69, "Ir 5d": 0.35, "Pd 4d": 0.13, "Ag 4d": 0.047, "In 5s": 0.03, "In 5p": 0.58}}, "ground_state": {"method": "r²SCAN", "program": "our DFT code", "energy_above_hull_meV_per_atom": 0, "magnetic_order": "none"}, "notes_on_the_results": {"notes": ["Within 1.5 eV of the Fermi level the density of states, per eV and atom and averaged over about 0.1 eV, is highest (0.72) at −0.60 eV. It stays above half of that from −0.78 to +0.42 eV. Within 1.5 eV of the Fermi level it is lowest (0.25) at +0.90 eV."]}, "run_times": {"this_property": ["Our DFT code, r²SCAN single point with density of states (9 atoms, 324 k-points, 1,700-point k-mesh for the density of states): 40 s on 16 vCPUs (AMD EPYC)."]}}